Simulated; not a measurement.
{"series": "CCHCO* → CHC* + CO*, on the clean faces of conductors", "what_changes": "the face", "about": "These values are gathered from the members' own records, and the series may have further members that aren't given here. A pair of members is compared in the methods that have both. The methods disagree on it if two put it in opposite orders, each by more than any stated margin, and it's otherwise too close to tell if one is within that margin. Signs are counted likewise. A percentage is null where the mean size is within the margin. Agreement between methods doesn't show that they're right.", "quantities": [{"quantity": "the reaction's energy, in eV", "methods_and_checks": ["Plane-wave PAW DFT. rev-vdW-DF2 made the structures and vibrations, from starts that learned potentials proposed, and r²SCAN+rVV10, optB88-vdW and RPBE are single points on those structures. optB88-vdW is close kin to rev-vdW-DF2, so their agreement shows little, and RPBE has no dispersion, so it binds large fragments too weakly. A star marks what is adsorbed. Each fragment is alone in its cell on a clean face, where a film that grows is crowded and rough. Energies are electronic, with no zero-point energy unless they say so. Against 9 binding energies of H, O and small molecules on Ru, Rh and Ir, derived from measurements, the mean absolute error was 0.33 eV (29% of the mean size) in rev-vdW-DF2, 0.49 (43%) in r²SCAN+rVV10, 0.33 (29%) in optB88-vdW and 0.29 (25%) in RPBE. In rev-vdW-DF2, all of them were too strong. RPBE's error is mostly that of NH₃ and two alkanes, which it binds too weakly or not at all. In rev-vdW-DF2, 7 differences between them of over 0.2 eV (0.61 on average) were 25% off, and 100% had the right sign. So rev-vdW-DF2 missed our pass mark (0.2 eV and 25%, with differences under 50% off and 85% right in sign). Trends between faces are barely tested. No measured case had a halogen, a precursor or a large ligand, or was on Mo or a compound."], "members": [{"member": "Co(0001)", "rev-vdW-DF2": -0.76, "r²SCAN+rVV10": -0.88, "optB88-vdW": -0.74, "RPBE": -0.87}, {"member": "Ir(100)", "rev-vdW-DF2": -1.25, "r²SCAN+rVV10": -1.41, "optB88-vdW": -1.26, "RPBE": -1.32}, {"member": "Ir(111)", "rev-vdW-DF2": -0.43, "r²SCAN+rVV10": -0.61, "optB88-vdW": -0.43, "RPBE": -0.52}, {"member": "Ir(211)", "rev-vdW-DF2": -1.31, "r²SCAN+rVV10": -1.48, "optB88-vdW": -1.3, "RPBE": -1.44}, {"member": "Mo(110)", "rev-vdW-DF2": -0.6, "r²SCAN+rVV10": -0.7, "optB88-vdW": -0.59, "RPBE": -0.75}, {"member": "Ni(111)", "rev-vdW-DF2": -0.96, "r²SCAN+rVV10": -0.86, "optB88-vdW": -0.93, "RPBE": -1.04}, {"member": "Pt(111)", "rev-vdW-DF2": 0.0, "r²SCAN+rVV10": -0.14, "optB88-vdW": 0.07, "RPBE": 0.09}, {"member": "Rh(111)", "rev-vdW-DF2": -0.61, "r²SCAN+rVV10": -0.65, "optB88-vdW": -0.57, "RPBE": -0.71}, {"member": "Rh(211)", "rev-vdW-DF2": -1.07, "r²SCAN+rVV10": -1.18, "optB88-vdW": -1.06, "RPBE": -1.09}, {"member": "Ru(0001)", "rev-vdW-DF2": -0.53, "r²SCAN+rVV10": -0.59, "optB88-vdW": -0.56, "RPBE": -0.8}, {"member": "Ru(10-15)", "rev-vdW-DF2": -1.08, "r²SCAN+rVV10": -1.16, "optB88-vdW": -1.02, "RPBE": -1.03}], "agreement": {"margin": 0.05, "all methods but RPBE": {"on_each_member's_sign": {"agree": 10, "disagree": 1}, "on_each_pair's_order": {"agree": 47, "disagree": 0, "too_close_to_tell": 8}}, "all methods": {"on_each_member's_sign": {"agree": 10, "disagree": 1}, "on_each_pair's_order": {"agree": 45, "disagree": 1, "too_close_to_tell": 9}}, "r²SCAN+rVV10 against rev-vdW-DF2": {"on_each_member's_sign": {"agree": 10, "disagree": 0, "too_close_to_tell": 1}, "on_each_pair's_order": {"agree": 50, "disagree": 0, "too_close_to_tell": 5}, "mean_difference": -0.0964, "mean_absolute_difference_as_percent_of_the_mean_size": 14.7, "mean_absolute_difference_in_changes_between_members_as_percent_of_their_mean_size": 18.5}, "optB88-vdW against rev-vdW-DF2": {"on_each_member's_sign": {"agree": 10, "disagree": 0, "too_close_to_tell": 1}, "on_each_pair's_order": {"agree": 50, "disagree": 0, "too_close_to_tell": 5}, "mean_difference": 0.0191, "mean_absolute_difference_as_percent_of_the_mean_size": 3.4, "mean_absolute_difference_in_changes_between_members_as_percent_of_their_mean_size": 7.4}, "RPBE against rev-vdW-DF2": {"on_each_member's_sign": {"agree": 10, "disagree": 0, "too_close_to_tell": 1}, "on_each_pair's_order": {"agree": 49, "disagree": 1, "too_close_to_tell": 5}, "mean_difference": -0.08, "mean_absolute_difference_as_percent_of_the_mean_size": 13.5, "mean_absolute_difference_in_changes_between_members_as_percent_of_their_mean_size": 23.7}}}, {"quantity": "the barrier, as the rise from the reactants to the highest of them, the top and the products, in eV", "methods_and_checks": ["Plane-wave PAW DFT. rev-vdW-DF2 made the structures and vibrations, from starts that learned potentials proposed, and r²SCAN+rVV10, optB88-vdW and RPBE are single points on those structures. optB88-vdW is close kin to rev-vdW-DF2, so their agreement shows little, and RPBE has no dispersion, so it binds large fragments too weakly. A star marks what is adsorbed. Each fragment is alone in its cell on a clean face, where a film that grows is crowded and rough. Energies are electronic, with no zero-point energy unless they say so. Against 15 barriers of small molecules on Ru, Rh, Ir and NiAl, derived from measurements (three are those of functionals that match molecular beams, one of them RPBE), the mean absolute error was 0.41 eV (46% of the mean size) in rev-vdW-DF2, 0.50 (55%) in r²SCAN+rVV10, 0.35 (39%) in optB88-vdW and 0.16 (18%) in RPBE. On average rev-vdW-DF2 put the 7 from the gas 0.56 eV (77%) too low, the 5 splittings on the surface 0.29 eV (31%) too low and the 3 recombinations 0.28 eV (22%) too high. In rev-vdW-DF2, 29 differences between them of over 0.2 eV (0.87 on average) were 58% off, and 86% had the right sign. So rev-vdW-DF2 missed our pass mark (0.2 eV and 25%, with differences under 50% off and 85% right in sign). RPBE met it. Trends between faces are barely tested. No measured case had a halogen, a precursor or a large ligand, or was on Mo or a silicide."], "members": [{"member": "Co(0001)", "rev-vdW-DF2": 0.52, "r²SCAN+rVV10": 0.47, "optB88-vdW": 0.57, "RPBE": 0.48}, {"member": "Ir(100)", "rev-vdW-DF2": 0.25, "r²SCAN+rVV10": 0.19, "optB88-vdW": 0.26, "RPBE": 0.22}, {"member": "Ir(111)", "rev-vdW-DF2": 0.69, "r²SCAN+rVV10": 0.68, "optB88-vdW": 0.67, "RPBE": 0.69}, {"member": "Ir(211)", "rev-vdW-DF2": 0.38, "r²SCAN+rVV10": 0.37, "optB88-vdW": 0.39, "RPBE": 0.35}, {"member": "Mo(110)", "rev-vdW-DF2": 0.73, "r²SCAN+rVV10": 0.75, "optB88-vdW": 0.77, "RPBE": 0.65}, {"member": "Ni(111)", "rev-vdW-DF2": 0.47, "r²SCAN+rVV10": 0.58, "optB88-vdW": 0.5, "RPBE": 0.38}, {"member": "Pt(111)", "rev-vdW-DF2": 0.87, "r²SCAN+rVV10": 0.86, "optB88-vdW": 0.85, "RPBE": 0.89}, {"member": "Rh(111)", "rev-vdW-DF2": 0.63, "r²SCAN+rVV10": 0.71, "optB88-vdW": 0.55, "RPBE": 0.41}, {"member": "Rh(211)", "rev-vdW-DF2": 0.41, "r²SCAN+rVV10": 0.41, "optB88-vdW": 0.42, "RPBE": 0.37}, {"member": "Ru(0001)", "rev-vdW-DF2": 0.91, "r²SCAN+rVV10": 0.91, "optB88-vdW": 0.91, "RPBE": 0.89}, {"member": "Ru(10-15)", "rev-vdW-DF2": 0.21, "r²SCAN+rVV10": 0.26, "optB88-vdW": 0.23, "RPBE": 0.0}], "agreement": {"margin": 0.05, "all methods but RPBE": {"on_each_member's_sign": {"agree": 11, "disagree": 0}, "on_each_pair's_order": {"agree": 46, "disagree": 1, "too_close_to_tell": 8}}, "all methods": {"on_each_member's_sign": {"agree": 10, "disagree": 0, "too_close_to_tell": 1}, "on_each_pair's_order": {"agree": 43, "disagree": 3, "too_close_to_tell": 9}}, "r²SCAN+rVV10 against rev-vdW-DF2": {"on_each_member's_sign": {"agree": 11, "disagree": 0}, "on_each_pair's_order": {"agree": 48, "disagree": 0, "too_close_to_tell": 7}, "mean_difference": 0.0109, "mean_absolute_difference_as_percent_of_the_mean_size": 6.6, "mean_absolute_difference_in_changes_between_members_as_percent_of_their_mean_size": 20.9}, "optB88-vdW against rev-vdW-DF2": {"on_each_member's_sign": {"agree": 11, "disagree": 0}, "on_each_pair's_order": {"agree": 48, "disagree": 0, "too_close_to_tell": 7}, "mean_difference": 0.00455, "mean_absolute_difference_as_percent_of_the_mean_size": 4.8, "mean_absolute_difference_in_changes_between_members_as_percent_of_their_mean_size": 13.9}, "RPBE against rev-vdW-DF2": {"on_each_member's_sign": {"agree": 10, "disagree": 0, "too_close_to_tell": 1}, "on_each_pair's_order": {"agree": 45, "disagree": 1, "too_close_to_tell": 9}, "mean_difference": -0.0673, "mean_absolute_difference_as_percent_of_the_mean_size": 12.9, "mean_absolute_difference_in_changes_between_members_as_percent_of_their_mean_size": 30.5}}}]}